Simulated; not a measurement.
{"formula": "Ba8Rh3Ag", "space_group": "R-3m", "property": "electric field gradients and quadrupole couplings", "method": {"name": "r²SCAN+rVV10", "program": "dft", "known_error": "In our tests on 74 crystals, 83 quadrupole couplings of various elements lay typically 10% from the measured ones, and within 25% four times in five, though small ones can be far off."}, "notes": ["The gradients are for atoms at rest. Vzz is the tensor's principal value of largest size. A coupling is the size of eQVzz/h, for the isotope's tabulated quadrupole moment Q (Stone, IAEA, INDC(NDS)-0833, 2021). A site's number counts its element's sites in the structure's order."], "caution": "Some of these results are doubtful; see the notes after them.", "values": {"sites": {"Ba1": {"Vzz_1e21_V_per_m2": 4.1, "asymmetry": 0.0, "Vzz_axis": "along c", "isotope": "137Ba", "quadrupole_coupling_size_MHz": 23.4, "highest_NQR_line_MHz": 11.7}, "Ba2": {"Vzz_1e21_V_per_m2": 3.06, "asymmetry": 0.52, "Vzz_axis": "at 53° to its shortest bond (to Rh)", "isotope": "137Ba", "quadrupole_coupling_size_MHz": 17.5, "highest_NQR_line_MHz": 9.13}, "Rh": {"Vzz_1e21_V_per_m2": -3.83, "asymmetry": 0.59}, "Ag": {"Vzz_1e21_V_per_m2": -5.38, "asymmetry": 0.0}}}, "structure": {"cell": {"a": 9.149, "c": 21.214}, "sites": [["Ba", "6c", 0, 0, 0.2448], ["Ba", "18h", 0.1551, 0.8449, 0.09], ["Rh", "9d", 0.5, 0, 0.5], ["Ag", "3b", 0, 0, 0.5]], "relaxed_in": "r²SCAN+rVV10", "starting_structure": "a calculated one from the Alexandria database"}, "ground_state": {"method": "r²SCAN+rVV10", "program": "dft", "energy_above_hull_meV_per_atom": 35, "magnetic_order": "none"}, "notes_on_the_results": {"notes": ["At Rh and Ag, a coarser mesh of k-points may change the gradient by up to a quarter, or by 0.04 × 10²¹ V/m² where it is small.", "The remaining notes are on the crystal's structure and ground state.", "No moments are counted, by the atomic spheres and the net moment, but the run that gives the ground state's energy is spin-polarised, which the real crystal may not be. Its spin density's absolute value adds up to 0.09 μB per atom. Other results here may be for a state without spin."]}, "run_times": {"this_property": ["r²SCAN+rVV10 single point with electric field gradients, 2 runs (12 atoms): 15 s (6×6×6 k-mesh) and 21 s (432 k-points) on 16 vCPUs (AMD EPYC)."]}}